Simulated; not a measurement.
{"formula": "Ba2Ge", "space_group": "Pnma", "property": "point defect", "of": {"defect": "K on Ba's site", "site": ["Ba", "4c", 0.0173, 0.25, 0.1716]}, "method": {"name": "DD-RSH-CAM supercell at one k-point, with the atoms held where r²SCAN left them after a search in PBEsol, and corrected for its size", "program": "VASP 6.6.1, with our DFT code for the band gap and the permittivities, and pydefect 0.10.1 for the correction", "known_error": "Four deep acceptors' levels were 0.4 to 1.2 eV deeper than measured."}, "notes": ["Only the nearest neighbours are listed, so longer bonds may be left out.", "A shallow level's depth isn't the hybrid's own, since the model takes its mass and permittivity from the study in r²SCAN."], "caution": "Some of these results are doubtful; see the notes after them.", "values": {"host_band_gap_eV": 0.19, "stable_charges": [0, -1], "transition_levels": [{"charges": "0/-1", "above_valence_band_eV": 0.0, "below_conduction_band_eV": 0.19, "kind": "shallow acceptor"}]}, "structure": {"cell": {"a": 8.485, "b": 5.443, "c": 10.143}, "sites": [["Ba", "4c", 0.0173, 0.25, 0.1716], ["Ba", "4c", 0.1466, 0.25, 0.5846], ["Ge", "4c", 0.2491, 0.25, 0.9017]], "relaxed_in": "r²SCAN", "starting_structure": "a measured one from the Crystallography Open Database"}, "ground_state": {"method": "r²SCAN", "program": "our DFT code", "energy_above_hull_meV_per_atom": 0, "magnetic_order": "none"}, "notes_on_the_results": {"notes": ["Those differ slightly, which adds to the error of any difference between the runs, and can by itself fail a check.", "Charges from +1 to −1 were calculated, in a supercell of 48 atoms whose images lie 13.2 Å apart. There, at one mean-value k-point, away from Γ, VASP relaxed nine defect structures with PBEsol, and then, with r²SCAN, the best at each charge that the defect held. A relaxation stops, often at its first step in the second functional, once it is predicted to gain under 4 meV more in the first or 8 meV in the second, and that gain is counted. One that runs out of steps may have up to 50 meV left. The size correction (after Kumagai and Oba) uses a static permittivity of 25 to 38 by axis, from our DFT code's perturbation theory with r²SCAN. That functional gives this crystal a direct gap of only 0.19 eV, so the permittivity is a rough one, from a coarse k-mesh that avoids the points of high symmetry. Of two sites it is on the one that is lowest at a charge of −1, by 0.13 eV in PBEsol. Its other charges were started only there, and on another site its levels may differ.", "VASP then ran DD-RSH-CAM on two of the defect's structures and on the perfect cell, with the atoms held. Those are the states that were stable in r²SCAN or might become so, and the hybrid hasn't tested any other charge. The valence-band top is the perfect cell's highest level, moved by r²SCAN's step from its k-point to the true top, and the gap of 0.2 eV is DD-RSH-CAM's by our DFT code. DD-RSH-CAM's share of exact exchange falls from 100% at short range to 6% at long range, which is the inverse of the crystal's electronic permittivity, and is half way between at 0.4 Å.", "As the Fermi level rises through the gap, the defect's charge goes from 0 to −1. (0/−1) is shallow: no deeper state of its hole was found, and a hydrogen-like model with a calculated band mass of 0.43 free-electron masses binds it by under 0.01 eV. No positive state was found to be stable in the gap.", "Counting from the valence-band top, the study from r²SCAN's energies, in HSE06's gap of 0.3 eV, has (0/−1) shallow, under 0.01 eV from the valence-band top by a hydrogen-like model.", "At a charge of −1, it has 5 Ge at 3.51 to 4.19 Å and 5 Ba at 3.84 to 4.03 Å, where Ba had 5 Ge at 3.37 to 4.10 Å and 5 Ba at 3.93 to 4.08 Å.", "In DD-RSH-CAM some of the charge is in a band at a charge of 0, so that state is left out.", "These further numbers aren't settled. A state at a charge of 0 isn't counted, since some of the charge is in a band. If it is counted, then by DD-RSH-CAM's own states, at 0 and −1, (0/−1) lies 0.14 eV inside the valence band. The energy of so spread a hole depends on the cell. At its one k-point, the perfect crystal's highest filled level lies 0.30 eV below the valence-band top, and the hole gains up to 0.09 eV by exchange with itself.", "The remaining notes are on the crystal's structure and ground state.", "In r²SCAN, a gap as narrow as this crystal's is often half the real one, or less."]}, "run_times": {"this_property": ["Our DFT code, r²SCAN DFPT permittivity and Born charges with their ground state (12 atoms, 90 k-points, further k-points of its own for the field's response): 1.8 min on 16 vCPUs (AMD EPYC).", "Our DFT code, RPA@r²SCAN dielectric matrix at one q-point with its ground state (12 atoms, 2 k-points, 1,954 empty bands, 150 eV screening cutoff): 72 s on 16 vCPUs (AMD EPYC).", "Our DFT code, DD-RSH-CAM single point (12 atoms, 32 k-points): 1.9 min on 32 vCPUs (AMD EPYC).", "Our DFT code, DD-RSH-CAM's screened stand-in single point with band energies, 2 runs (12 atoms, 32 k-points): 2.4 min (bands at 2 k-points) and 2.4 min (bands at 4 k-points) on 32 vCPUs (AMD EPYC).", "Our DFT code, r²SCAN single point, 2 runs (12 atoms): 12 s (24 k-points) and 19 s (90 k-points) on 4 vCPUs (AMD EPYC).", "Our DFT code, HSE06 single point with band energies, 2 runs (12 atoms, 32 k-points): 1.9 min (bands at 2 k-points) and 2.0 min (bands at 4 k-points) on 32 vCPUs (AMD EPYC).", "Our DFT code, r²SCAN single point with band energies (12 atoms, 54 k-points, bands at 4 k-points): 17 s on 4 vCPUs (AMD EPYC).", "Our DFT code, r²SCAN DFPT permittivity and Born charges with their ground state (12 atoms, 24 k-points): 3.1 min on 16 vCPUs (AMD EPYC).", "Our DFT code, r²SCAN DFPT Γ-point phonons with their ground state (12 atoms, 24 k-points): 9.8 min on 16 vCPUs (AMD EPYC).", "pydefect, finite-size charge corrections, 9 runs: 2 to 3 s each on 4 vCPUs (AMD EPYC), summing to 22 s.", "Its runs, timed or not, include those on the perfect crystal, and the semilocal search for the defect's structures."]}}